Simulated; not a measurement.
{"formula": "RbSnICl2", "space_group": "P2_1/m", "property": "Mössbauer parameters", "of": {"nucleus": "119Sn"}, "method": {"name": "r²SCAN+rVV10", "program": "dft", "known_error": "In our tests its isomer shifts missed 27 measured ones by 0.12 mm/s on average, and its splittings were typically a quarter off, and too large for tin(II)."}, "notes": ["The parameters are for atoms at rest. Velocities are for the γ ray of 23.87 keV. The splitting has the sign of eQVzz, for the excited level's tabulated quadrupole moment Q of −132 mb (Stone, IAEA, INDC(NDS)-0833, 2021).", "The isomer shift is against CaSnO₃ or SnO₂, from the density at the nucleus by a straight line that is fitted to the measured shifts of 27 sites. How well it ranks similar crystals hasn't been tested.", "Spin–orbit coupling is left out, which can move the gradients at and beside Sn and I. In our tests it moved some heavy elements' by next to nothing, and Bi's in Bi₂Se₃ by over half.", "The remaining notes are on the crystal's structure and ground state.", "The gap of a halide in r²SCAN+rVV10 is typically 25 to 35% too narrow, by our tests.", "With spin–orbit coupling a gap in r²SCAN+rVV10 is usually too narrow, so it needn't be nearer the real one than the gap without."], "structure": {"cell": {"a": 6.266, "b": 7.057, "c": 8.088, "beta": 103.19}, "sites": [["Rb", "2e", 0.1852, 0.25, 0.3248], ["Sn", "2e", 0.3659, 0.25, 0.8881], ["I", "2e", 0.8394, 0.25, 0.8692], ["Cl", "4f", 0.2963, -0.007, 0.6717]], "relaxed_in": "r²SCAN+rVV10", "starting_structure": "a calculated one, made by putting other elements into a structure from the Materials Project or the Crystallography Open Database and relaxing it with the learned potential PET-OMat"}, "values": {"sites": {"Sn": {"isomer_shift_mm_per_s": 3.34, "quadrupole_splitting_mm_per_s": 1.26, "Vzz_1e21_V_per_m2": -15.2, "asymmetry": 0.14, "Vzz_axis": "along c"}}}, "ground_state": {"method": "r²SCAN+rVV10", "program": "dft", "energy_above_hull_meV_per_atom": 15, "magnetic_order": "none"}, "notes_on_the_results": {"notes": ["By Löwdin's projections, Sn's valence shell holds 1.81 s and 1.67 p electrons, of which the p orbital along the axis of Vzz holds 0.66 electrons, and the two across it 0.50 each on average. These counts move charge from anions to cations, so they compare only between sites with like neighbours, and to about 0.03 electron. In our tests an imbalance of under 0.2 electron followed the gradient poorly. In a few test crystals an s electron was worth about +3.6 mm/s of shift, and a p electron −0.4."]}, "run_times": {"this_property": ["r²SCAN+rVV10 single point with electric field gradients (10 atoms, 120 k-points): 21 s on 16 vCPUs (Intel Xeon).", "r²SCAN+rVV10 single point (10 atoms, 120 k-points): 14 s on 16 vCPUs (Intel Xeon).", "Together these used 9.3 vCPU-minutes."]}}